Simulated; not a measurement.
{"material": "amorphous Si₅₆Al₃₆Mg₈ oxide", "nominal_atomic_percent": {"Al": 13.14, "Mg": 2.92, "O": 63.5, "Si": 20.44}, "how_its_cells_were_made": "The learned potential PET-MAD-S 1.6 cooled 6 melts of about 101 atoms (starting temperature 3900 to 4300 K) at 87 to 95 K/ps, with its pressure corrected to DFT's, to 45% of their starting temperature, and then to 300 K in a few ps. VASP, in r²SCAN+rVV10 without spin, then relaxed each glass's atoms and volume at 0 K. Springs kept the hot anions from pairing. So fast a quench leaves more disorder than a real glass has, and the composition may really crystallise or unmix.", "cell": "Number 2 of 6. One cell's values scatter about the glass's.", "atoms_in_the_cell": {"Al": 12, "Mg": 3, "O": 61, "Si": 20}, "structure": {"method": "A learned potential's quench, last relaxed in r²SCAN+rVV10 by our DFT code.", "cubic_cell_side_angstrom": 10.735, "positions_angstrom": {"Al": [[1.56, 3.3, 9.19], [8.62, 8.83, 2.64], [1.38, 2.72, 2.23], [4.9, 0.4, 6.48], [0.5, 10.25, 2.61], [3.2, 7.74, 10.41], [3.53, 9.31, 2.32], [0.53, 5.08, 2.92], [6.61, 1.63, 10.59], [2.73, 10.62, 8.02], [5.64, 7.87, 1.84], [9.09, 4.06, 5.7]], "Mg": [[8.22, 0.31, 5.25], [3.7, 5.28, 8.69], [9.66, 3.06, 0.34]], "O": [[3.62, 6.06, 10.6], [1.62, 9.93, 6.9], [4.11, 0.19, 2.43], [0.3, 1.77, 3.24], [10.24, 8.86, 1.98], [8.22, 7.14, 6.56], [4.29, 8.56, 0.85], [2.23, 0.16, 9.64], [8.62, 1.46, 8.05], [10.15, 4.7, 6.91], [8.65, 2.4, 2.45], [4.05, 5.48, 4.3], [1.58, 7.94, 0.17], [7.1, 8.7, 1.92], [3.21, 3.36, 9.78], [5.69, 4.74, 10.21], [6.31, 2.96, 7.59], [10.43, 10.64, 9.26], [10.13, 4.56, 9.73], [5.67, 6.18, 1.68], [0.5, 2.23, 10.13], [0.44, 0.36, 1.07], [9.04, 2.3, 5.09], [8.11, 5.77, 10.72], [1.99, 4.02, 3.39], [6.32, 6.83, 4.62], [8.77, 7.62, 3.91], [7.55, 4.98, 8.39], [5.11, 5.27, 7.31], [6.14, 8.11, 7.87], [4.28, 9.79, 7.51], [1.35, 2.49, 7.69], [4.2, 7.64, 5.98], [6.41, 1.28, 3.31], [7.59, 0.67, 0.89], [10.29, 6.68, 0.88], [7.71, 3.12, 10.41], [7.44, 4.53, 5.84], [6.31, 0.84, 9.09], [1.52, 1.34, 5.45], [2.97, 3.58, 5.79], [8.41, 9.49, 8.12], [9.99, 4.28, 4.05], [4.51, 0.32, 4.87], [3.6, 7.61, 8.64], [4.24, 2.69, 3.72], [10.1, 6.73, 8.85], [1.55, 5.01, 8.52], [4.05, 4.11, 1.45], [8.57, 10.59, 3.28], [3.54, 1.34, 7.2], [7.35, 9.12, 5.65], [6.64, 0.69, 6.52], [0.39, 10.03, 4.35], [2.54, 2.04, 1.24], [1.84, 9.1, 2.35], [1.11, 6.67, 2.75], [4.47, 8.04, 3.33], [9.96, 0.03, 6.48], [0.19, 3.9, 1.64], [5.09, 1.98, 0.48]], "Si": [[7.56, 8.49, 7.21], [3.74, 2.79, 0.5], [4.56, 8.16, 7.47], [0.75, 10.65, 5.75], [10.69, 5.3, 8.28], [9.74, 2.65, 3.65], [4.7, 6.95, 4.58], [7.74, 0.99, 2.43], [4.78, 1.14, 3.52], [3.4, 3.98, 4.26], [9.65, 6.1, 10.32], [2.34, 2.26, 6.48], [7.7, 7.54, 5.04], [9.43, 0.03, 8.05], [7.27, 4.63, 9.93], [7.0, 1.55, 7.86], [6.52, 4.54, 7.18], [0.8, 0.61, 10.27], [0.75, 7.76, 1.57], [4.78, 5.32, 0.71]]}}, "density": {"method": "The volume that VASP's r²SCAN+rVV10 gave after the learned potential's quench.", "known_error": "It was 4% from the measured density (root mean square) in 45 oxide glasses and dense films.", "g_per_cm3": 2.6}, "thermal_conductivity": {"method": "Calculated by the harmonic theory of Allen and Feldman, in r²SCAN+rVV10 without spin, by our plane-wave PAW DFT code. That relaxed the cell's atoms again at its volume, to 0.003 eV/Å, and found its force constants by perturbation theory, at 500 eV and Γ. They were interpolated to 4×4×4 wavevectors, with the long-ranged forces of the Born charges. A mode's diffusivity sums its couplings to the others by the heat flux, and we gave that sum's delta function a Gaussian's standard deviation of 1.6 meV, which is four spacings of the lower half of the modes. The modes have Bose–Einstein statistics, and the structure is frozen at every temperature. Anharmonicity, the long free paths of sound waves, any electrons' heat and a film's interfaces are left out.", "known_error": "It usually reads low, and it failed its check on films. For about 55 bulk oxide glasses at room temperature, it gave a median 0.8 of the measured value, and 0.65 to 1.1 for eight in ten. About a quarter of those were measured as diffusivities, which we multiplied by our own heat capacities. For 19 oxide and nitride films the median was 0.8 too, but that range was 0.5 to 1.6, and it predicted the changes between one laboratory's films no better than assuming none. In–Zn and In–Ga–Zn oxides read 0.45 to 0.75, and no oxide of Hf or Zr could be checked. Other temperatures are nearly unchecked, and the cold values can be much lower still, as Si₃N₄'s was at 100 K.", "at_300_k_w_per_m_k": 0.981, "along_x_y_and_z_at_300_k_w_per_m_k": [1.0, 0.871, 1.07], "by_temperature_w_per_m_k": {"100 K": 0.455, "150 K": 0.657, "200 K": 0.8, "250 K": 0.904, "300 K": 0.981, "400 K": 1.09, "500 K": 1.15, "600 K": 1.19}}, "dielectric_response": {"method": "Perturbation theory in r²SCAN+rVV10 by our DFT code, on a shifted 2×2×2 mesh, with the ions' part from the harmonic modes at Γ. One soft mode can dominate that part in a cell.", "known_error": "These weren't themselves checked against measurements. In 356 oxide cells both constants were a median 2% above those of a method in VASP, whose static constant erred by about 25% against measured oxides. That one was 1.6 to 1.8 times too high for five of nine films with much La or Zr, and only 0.4 to 0.6 of the four highest measured constants, those of Nb₂O₅, SrTa₂O₆, LaLuO₃ and a bismuth borate.", "electronic_dielectric_constant": 2.42, "static_dielectric_constant": 6.39, "mean_born_charges_e": {"Al": 2.67, "Mg": 2.12, "O": -1.66, "Si": 3.14}}, "run_times": ["r²SCAN+rVV10 relaxation, perturbation theory with a field and Allen–Feldman sums in our DFT code (96 atoms): 363 s on 16 vCPUs (AMD EPYC)."]}